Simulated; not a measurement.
{"formula": "TlCuSe", "space_group": "P4/nmm", "property": "infrared spectrum", "method": {"name": "r²SCAN+rVV10, from the harmonic vibrations at Γ and the Born charges, with the response to a field in r²SCAN", "program": "dft", "known_error": "In our tests of r²SCAN on 200 measured infrared and Raman lines of 41 crystals, half of the frequencies were within 1.6% and nine in ten within 7%, soft ones worst, but no intensity was compared with a measurement."}, "notes": ["By symmetry, the optical modes are 2A1g + B1g + 3Eg, seen in Raman spectra alone; and 2A2u + 2Eu, seen in infrared spectra alone.", "Only a few kinds of bond are examined in naming a mode's motion, so it may also stretch others.", "The lines are at their harmonic, transverse frequencies. Stability away from Γ wasn't calculated. Intensities are areas, averaged over directions and for a mole of the formula as it's written. A relative one has the largest as 100, and is null where symmetry forbids the line. Brackets give the direction of the field that is absorbed. Only the main shares of the kinetic energy are given.", "The remaining notes are on the crystal's structure and ground state.", "r²SCAN+rVV10 puts Cu's and Ag's filled d levels too high, so such a compound's gap is typically 0.6 to 1.1 eV too narrow, and can close."], "caution": "Some of these results are doubtful; see the notes after them.", "values": {"infrared_active_lines": 4, "strongest_line_cm-1": null}, "structure": {"origin_choice": 2, "cell": {"a": 4.008, "c": 8.336}, "sites": [["Tl", "2c", 0.25, 0.25, 0.3475], ["Cu", "2a", 0.75, 0.25, 0], ["Se", "2c", 0.25, 0.25, 0.8201]], "relaxed_in": "r²SCAN+rVV10", "starting_structure": "a calculated one from the Open Quantum Materials Database"}, "ground_state": {"method": "r²SCAN+rVV10", "program": "dft", "energy_above_hull_meV_per_atom": 26, "magnetic_order": "none"}, "notes_on_the_results": {"notes": ["In r²SCAN+rVV10 the gap is only 0.07 eV, under our limit of 0.1 eV, below which the response to a field may not be converged. So the spectrum's numbers are only as calculated, and none but the number of lines counts as a value.", "The Born charges, as means over directions and each element's atoms, are 2.32 for Tl, 1.04 for Cu and −3.36 for Se. A line's dipole needn't follow from the mean Born charges, since their principal values run from 1.74 to 2.62 for Tl, from 0.69 to 1.22 for Cu and from −3.83 to −2.43 for Se.", "Spin–orbit coupling closes the gap in r²SCAN+rVV10, so these values, which leave it out, may be far off.", "The remaining notes are on the crystal's structure and ground state.", "Another structure of this formula, one built by analogy with a form of TlAgSe, in space group Pnma, lies 11 meV per atom below the crystal.", "Spin–orbit coupling takes the ground state's density of states at the Fermi level from 0.00 to 0.03 per eV per atom."]}, "run_times": {"this_property": ["r²SCAN+rVV10 finite-difference Γ-point phonons with their ground state (6 atoms, 192 k-points): 33 s on 16 vCPUs (Intel Xeon).", "r²SCAN DFPT permittivity and Born charges with their ground state (6 atoms, 192 k-points, 4,000-point k-mesh for the density and further k-points of its own for the field's response): 2.6 min on 16 vCPUs (Intel Xeon).", "Together these used 50 vCPU-minutes."]}}